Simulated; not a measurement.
{"formula": "Ca6Pd5In", "space_group": "Immm", "property": "plasma frequency and Fermi velocity", "method": {"name": "r²SCAN", "program": "The DFT code and BoltzTraP2 26.3.1", "known_error": "In our tests on 28 metals, its plasma frequencies missed the measured ones by 13% in the median and were mostly too high, most of all in the magnets Fe and FeSn, at 1.7 and 2.6 times the measured."}, "notes": ["BoltzTraP2 interpolated the bands from 6084 irreducible k-points. The sums over the Fermi surface are at 300 K, without spin–orbit coupling. The plasma frequency is Drude's, unscreened. All electrons are taken to have one mean free path λ, which isn't calculated. Correlations that make electrons heavier are left out."], "structure": {"cell": {"a": 5.024, "b": 7.192, "c": 15.01}, "sites": [["Ca", "4g", 0, 0.2308, 0], ["Ca", "8l", 0, 0.2595, 0.3272], ["Pd", "2b", 0, 0.5, 0.5], ["Pd", "4i", 0, 0, 0.1692], ["Pd", "4j", 0.5, 0, 0.3455], ["In", "2c", 0.5, 0.5, 0]], "relaxed_in": "r²SCAN", "starting_structure": "a calculated one from the Alexandria database"}, "values": {"plasma_frequency_eV": 4.15, "rms_fermi_velocity_1e5_m_per_s": 5.4, "resistivity_times_mean_free_path_1e-16_ohm_m2": 17.1, "lowest_plasma_frequency_eV": 4.02, "highest_plasma_frequency_eV": 4.33, "resistivity_times_mean_free_path_along_best_axis_1e-16_ohm_m2": 16.2, "resistivity_times_mean_free_path_along_worst_axis_1e-16_ohm_m2": 17.7}, "ground_state": {"method": "r²SCAN", "program": "dft", "energy_above_hull_meV_per_atom": 77, "magnetic_order": "none"}, "notes_on_the_results": {"notes": ["The plasma frequency is 4.33 eV along b, 4.10 along c and 4.02 along a, with a root mean square of 4.15. On their own k-mesh, these sums have 0.51 states per eV and atom at the Fermi level.", "The resistivity times λ is 16.2 × 10⁻¹⁶ Ω m² along c, 17.4 along b and 17.7 along a, with a harmonic mean of 17.1."]}, "run_times": {"this_property": ["r²SCAN single point with band energies, 17 runs (12 atoms, 160 k-points): from 17 s (bands at 50 k-points) to 90 s (bands at 1,014 k-points) on 16 vCPUs, summing to 13 min.", "BoltzTraP2, band interpolation and Boltzmann transport, 5 runs (12 atoms): from 4 s (6 bands, 50 irreducible k-points) to 29 s (7 bands, 2,236 irreducible k-points) on 4 vCPUs (Intel Xeon), summing to 54 s.", "BoltzTraP2, band interpolation and Boltzmann transport (12 atoms, 7 bands, 6,084 irreducible k-points): 2.1 min on 32 vCPUs (AMD EPYC).", "Together these used 4.6 vCPU-hours."]}}